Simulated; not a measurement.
{"material": "amorphous SiO₂/largely crystalline HfO₂ with an oxide layer of P", "family": "dipole layers between amorphous silica and largely crystalline hafnia", "design": {"dopant": "P", "codopant": null, "share": 50}, "added_cations_1e14_per_cm2": {"P": 7.26}, "method": "Learned potentials made this structure. NEP89 quenched the two films, and PET-MAD relaxed them, and then, with every mass set to 25 u, melted the middle of the stack at 5000 K, held it at 3200 K for 4.5 ps, cooled it to 1400 K in 9 ps and then to 100 K, and relaxed it. r²SCAN at 500 eV (PAW, Γ point, dipole correction) then relaxed it for up to 12 steps, towards 0.12 eV/Å. Atoms tagged 0 stayed where the potentials put them, and those tagged 2 moved as one body. The undoped stacks' and crystalline oxides' values were calculated beforehand in the DFT code, with the same PAW files. A threshold shift is the vacuum step of a blank, which is the same stack with a layer of HfO₂, less this stack's. In trials with P alone, no chain of bonds joined the silica to the hafnia in 3 of 16 cells. The shift of such a cell is that of two separate faces with the oxide between them, and not of a bonded gate stack.", "check_against_measurements": "This method missed its check: for six elements, differences between mean shifts were 0.32 V off, where 0.25 was allowed and predicting no change gives 0.44. That supports a large change's direction, and not its size. The other quantities are unchecked. No measured shift was compared for P.", "limits": "There is no silicon channel, gate metal or fixed charge, and the layer was put at the interface by hand. The potentials have no explicit long-range electrostatics. PET-MAD's energies favour large dipoles more than r²SCAN's do, so it probably exaggerates differences between layers. The slab's free faces can set its gap. The melt's height is fixed by an assumed volume for each oxide, which the added thickness mostly repeats.", "note": "This is one small glass. Its step scatters from glass to glass by 0.6 to 1.2 V, depending on the layer, so only the mean of many is a prediction. A state's shares are as the DFT code divides it among the atoms, and another division would give other shares.", "zero_of_the_shifts": "The blank only adds HfO₂ to HfO₂, which should shift nothing, yet its vacuum step lies 0.26 ± 0.05 V from that of the stack with no layer, for an unknown cause. So the zero of these shifts is unsure by about that much, and those from the blank were mostly more negative than the measured ones.", "threshold_shift_of_all_cells_V": {"mean": -0.386, "standard_error": 0.126, "cells": 123, "mean_from_the_stack_with_no_layer": -0.117}, "r2SCAN": {"vacuum_step_hafnia_less_silica_eV": -0.649, "slab_gap_eV": 4.081, "highest_filled_state_shares": {"O": 0.94, "Si": 0.0, "Hf": 0.05, "P": 0.0}, "lowest_empty_state_shares": {"O": 0.39, "Si": 0.0, "Hf": 0.61, "P": 0.0}, "threshold_shift_V": -0.74, "largest_force_left_eV_per_angstrom": 0.101, "dopants": {"P": {"effective_coordination_number": 3.9, "oxygen_bond_angstrom": 1.53, "share_of_its_oxygens_on_Si": 0.21, "share_of_its_oxygens_on_Hf": 0.59}}, "Si_O_Si_bridges": 45, "oxygens_on_one_Si": 6, "O_O_bonds": 0}, "structure_from_the_learned_potentials": {"cell_angstrom": [10.5, 10.5, 30.0], "elements": "O O O Si O O Si Si O O O O O O Si O O Si Si O O O Si O O Si Si Si Si O O O Si Si O O O O O O O O O Si O Si O O O O O O Si Si Si O Si O Si O Si O O Si O Si Si O O O O O O O Hf O O O Hf O O O Hf O O O O Hf Hf Hf O Hf Hf Hf O Hf Hf O Hf O Hf Hf O O O Hf Hf O O O O O Hf O O O Hf O O O Hf Hf O Hf O Hf Hf O O O O O O O O O Hf O O O O O O O P P O O O O O O O O O O O O P P O O O P O P O P O P O O", "tags": "0010101110110011100001100000111101010111100011001100110001111111000011002121222112111212221121211121112122122111121222122221211111122211222212121111111111111111111111111111", "positions_angstrom": [[1.993, 1.491, 8.691], [4.124, 2.274, 7.294], [1.458, 5.771, 14.992], [9.264, 4.665, 5.769], [0.857, 8.493, 15.525], [5.684, 2.677, 5.262], [6.178, 9.99, 8.516], [3.966, 3.915, 11.01], [10.486, 0.066, 11.118], [8.797, 4.752, 7.324], [7.025, 6.843, 10.914], [0.885, 5.947, 9.754], [2.145, 7.383, 7.754], [10.11, 0.345, 8.446], [6.803, 5.263, 10.647], [0.738, 8.566, 9.591], [3.707, 3.4, 9.502], [0.971, 0.713, 7.683], [4.201, 2.12, 5.688], [4.209, 0.537, 5.326], [8.827, 8.846, 5.779], [5.556, 1.135, 16.229], [10.109, 9.726, 9.753], [0.707, 1.694, 6.4], [6.186, 9.282, 5.759], [2.077, 8.446, 6.521], [9.853, 7.606, 6.089], [4.667, 9.713, 6.147], [5.993, 0.28, 11.259], [3.079, 1.652, 15.974], [8.119, 4.669, 11.379], [6.835, 4.827, 9.066], [0.854, 7.152, 8.718], [9.167, 3.486, 11.008], [7.365, 2.613, 7.393], [5.392, 4.67, 11.201], [4.688, 10.034, 7.735], [6.756, 9.397, 11.638], [2.123, 0.634, 12.577], [10.439, 0.712, 13.848], [4.407, 0.139, 11.534], [10.065, 7.369, 7.715], [2.804, 2.816, 5.115], [7.881, 3.848, 8.311], [6.2, 0.617, 9.682], [7.616, 2.142, 13.104], [1.689, 9.894, 7.126], [1.978, 3.761, 7.392], [0.246, 3.853, 11.08], [6.233, 8.53, 9.211], [3.549, 8.567, 5.846], [7.71, 10.076, 7.782], [9.2, 0.234, 14.762], [1.195, 5.157, 11.143], [2.926, 2.761, 8.261], [8.186, 3.61, 5.096], [1.425, 3.113, 6.007], [8.729, 8.896, 10.044], [0.666, 10.48, 12.583], [7.925, 1.064, 14.283], [7.249, 8.365, 10.468], [8.878, 2.335, 12.109], [6.473, 1.526, 12.148], [3.63, 1.157, 12.508], [9.304, 6.249, 5.353], [7.235, 2.443, 5.771], [7.643, 9.903, 6.172], [7.726, 0.898, 5.48], [8.801, 3.123, 9.464], [2.775, 4.953, 11.275], [0.268, 4.088, 5.436], [0.856, 7.983, 5.538], [8.203, 4.867, 24.851], [3.239, 6.667, 19.004], [1.659, 3.114, 24.475], [3.152, 0.594, 18.786], [8.201, 1.368, 24.847], [0.188, 10.115, 23.09], [9.574, 8.364, 23.376], [7.422, 0.228, 17.949], [6.794, 2.205, 19.883], [0.186, 3.116, 23.088], [7.249, 6.993, 16.387], [4.955, 2.911, 18.336], [6.634, 7.629, 20.383], [2.911, 10.122, 22.892], [6.94, 4.64, 20.572], [1.66, 10.115, 24.477], [1.66, 6.614, 24.471], [6.911, 6.615, 24.479], [1.498, 8.844, 20.547], [3.038, 10.438, 20.602], [4.326, 8.367, 23.374], [10.289, 10.04, 20.701], [2.954, 8.367, 24.843], [2.959, 2.429, 17.875], [8.076, 6.409, 20.829], [1.389, 1.027, 20.977], [6.907, 3.114, 24.476], [0.808, 2.179, 17.722], [1.625, 3.293, 21.156], [5.034, 3.259, 20.41], [0.511, 1.366, 24.903], [0.714, 6.736, 17.832], [2.954, 4.864, 24.842], [9.574, 1.365, 23.376], [2.367, 6.97, 20.79], [5.763, 8.369, 24.904], [5.436, 3.114, 23.086], [6.147, 6.511, 17.852], [2.949, 3.17, 19.79], [4.902, 3.879, 15.051], [8.389, 3.101, 20.763], [2.912, 6.617, 22.888], [9.414, 8.317, 21.258], [5.438, 6.617, 23.089], [4.321, 1.364, 23.376], [0.513, 4.868, 24.901], [9.117, 6.208, 19.073], [8.162, 10.116, 22.892], [6.909, 10.115, 24.476], [9.572, 4.866, 23.376], [8.204, 8.365, 24.849], [6.708, 2.128, 17.763], [0.513, 8.362, 24.902], [5.092, 7.527, 19.237], [2.356, 6.114, 16.802], [1.467, 5.225, 20.992], [6.779, 5.6, 15.043], [4.02, 8.383, 20.971], [10.456, 3.174, 19.858], [8.161, 6.615, 22.893], [0.188, 6.615, 23.082], [5.762, 4.865, 24.9], [9.303, 1.298, 21.286], [9.337, 4.819, 21.379], [4.325, 4.865, 23.372], [5.76, 1.365, 24.902], [2.907, 3.111, 22.889], [2.953, 1.367, 24.851], [4.306, 4.865, 21.313], [8.158, 3.119, 22.892], [7.088, 3.479, 16.318], [5.44, 10.116, 23.083], [10.481, 8.348, 14.359], [9.91, 5.959, 17.829], [0.891, 5.962, 12.522], [8.774, 2.67, 18.291], [8.413, 8.586, 17.185], [0.631, 8.87, 13.015], [9.354, 0.312, 16.384], [4.859, 9.002, 17.855], [5.983, 8.47, 15.663], [7.085, 3.488, 13.806], [2.733, 4.336, 17.214], [10.432, 4.457, 17.711], [3.771, 2.678, 12.031], [3.759, 7.454, 16.21], [4.653, 8.668, 16.37], [6.354, 4.104, 15.081], [9.91, 6.911, 14.104], [10.05, 4.357, 13.999], [9.708, 10.08, 18.758], [10.251, 3.033, 18.34], [9.09, 9.115, 14.442], [0.341, 5.579, 13.954], [3.889, 9.846, 15.672], [4.274, 0.894, 15.489], [4.338, 1.447, 21.264], [8.708, 10.004, 17.6], [4.398, 1.026, 13.963], [9.082, 6.105, 16.582]]}, "structure_after_r2SCAN": {"cell_angstrom": [10.5, 10.5, 30.0], "elements": "O O O Si O O Si Si O O O O O O Si O O Si Si O O O Si O O Si Si Si Si O O O Si Si O O O O O O O O O Si O Si O O O O O O Si Si Si O Si O Si O Si O O Si O Si Si O O O O O O O Hf O O O Hf O O O Hf O O O O Hf Hf Hf O Hf Hf Hf O Hf Hf O Hf O Hf Hf O O O Hf Hf O O O O O Hf O O O Hf O O O Hf Hf O Hf O Hf Hf O O O O O O O O O Hf O O O O O O O P P O O O O O O O O O O O O P P O O O P O P O P O P O O", "tags": "0010101110110011100001100000111101010111100011001100110001111111000011002121222112111212221121211121112122122111121222122221211111122211222212121111111111111111111111111111", "positions_angstrom": [[1.993, 1.491, 8.691], [4.124, 2.274, 7.294], [1.128, 5.856, 14.902], [9.264, 4.665, 5.769], [0.491, 8.446, 15.551], [5.684, 2.677, 5.262], [6.173, 10.002, 8.504], [3.913, 3.963, 10.986], [10.36, 0.089, 11.104], [8.797, 4.752, 7.324], [6.945, 6.874, 10.916], [0.848, 5.905, 9.696], [2.145, 7.383, 7.754], [10.11, 0.345, 8.446], [6.765, 5.293, 10.624], [0.701, 8.555, 9.609], [3.684, 3.468, 9.47], [0.971, 0.713, 7.683], [4.201, 2.12, 5.688], [4.209, 0.537, 5.326], [8.827, 8.846, 5.779], [5.071, 1.191, 16.202], [10.065, 9.719, 9.745], [0.707, 1.694, 6.4], [6.186, 9.282, 5.759], [2.077, 8.446, 6.521], [9.853, 7.606, 6.089], [4.667, 9.713, 6.147], [5.885, 0.315, 11.218], [2.643, 1.795, 15.749], [8.104, 4.736, 11.339], [6.826, 4.84, 9.046], [0.854, 7.152, 8.718], [9.121, 3.516, 11.014], [7.365, 2.613, 7.393], [5.353, 4.69, 11.174], [4.688, 10.034, 7.735], [6.681, 9.452, 11.613], [1.974, 0.689, 12.509], [10.258, 0.781, 13.82], [4.292, 0.149, 11.463], [10.065, 7.369, 7.715], [2.804, 2.816, 5.115], [7.881, 3.848, 8.311], [6.153, 0.641, 9.649], [7.427, 2.233, 13.036], [1.689, 9.894, 7.126], [1.978, 3.761, 7.392], [0.215, 3.831, 11.08], [6.204, 8.548, 9.202], [3.549, 8.567, 5.846], [7.71, 10.076, 7.782], [8.968, 0.303, 14.668], [1.137, 5.158, 11.111], [2.926, 2.761, 8.261], [8.186, 3.61, 5.096], [1.425, 3.113, 6.007], [8.684, 8.891, 10.039], [0.52, 10.543, 12.578], [7.694, 1.13, 14.196], [7.198, 8.392, 10.475], [8.732, 2.378, 12.089], [6.304, 1.608, 12.064], [3.488, 1.181, 12.408], [9.304, 6.249, 5.353], [7.235, 2.443, 5.771], [7.643, 9.903, 6.172], [7.726, 0.898, 5.48], [8.783, 3.132, 9.468], [2.719, 4.998, 11.271], [0.268, 4.088, 5.436], [0.856, 7.983, 5.538], [7.573, 5.032, 24.659], [2.682, 6.829, 18.804], [1.029, 3.28, 24.283], [2.61, 0.723, 18.587], [7.571, 1.533, 24.654], [-0.442, 10.281, 22.898], [8.944, 8.53, 23.184], [6.98, 0.369, 17.753], [6.201, 2.334, 19.744], [-0.444, 3.282, 22.896], [6.736, 7.11, 16.222], [4.398, 3.05, 18.154], [6.071, 7.807, 20.24], [2.28, 10.288, 22.7], [6.345, 4.793, 20.351], [1.03, 10.281, 24.285], [1.03, 6.779, 24.279], [6.28, 6.78, 24.287], [0.924, 8.979, 20.398], [2.467, 10.572, 20.403], [3.696, 8.532, 23.181], [9.726, 10.193, 20.567], [2.324, 8.533, 24.651], [2.417, 2.552, 17.683], [7.533, 6.595, 20.624], [0.812, 1.168, 20.758], [6.276, 3.28, 24.284], [0.263, 2.289, 17.579], [1.05, 3.44, 20.958], [4.449, 3.425, 20.225], [-0.119, 1.532, 24.711], [0.152, 6.753, 17.782], [2.324, 5.03, 24.649], [8.944, 1.531, 23.184], [1.788, 7.104, 20.611], [5.133, 8.534, 24.711], [4.806, 3.28, 22.893], [5.632, 6.657, 17.687], [2.364, 3.31, 19.586], [4.567, 3.83, 14.703], [7.803, 3.267, 20.567], [2.282, 6.782, 22.695], [8.818, 8.439, 21.058], [4.808, 6.782, 22.897], [3.691, 1.53, 23.184], [-0.117, 5.033, 24.709], [8.428, 6.235, 18.785], [7.532, 10.281, 22.7], [6.279, 10.281, 24.283], [8.942, 5.031, 23.184], [7.574, 8.531, 24.657], [6.174, 2.242, 17.646], [-0.117, 8.528, 24.71], [4.56, 7.656, 19.085], [1.871, 6.296, 16.776], [0.878, 5.38, 20.816], [6.299, 5.683, 14.894], [3.447, 8.526, 20.792], [9.902, 3.401, 19.663], [7.53, 6.781, 22.701], [-0.442, 6.78, 22.889], [5.132, 5.031, 24.708], [8.728, 1.472, 21.09], [8.736, 4.992, 21.185], [3.695, 5.03, 23.179], [5.13, 1.53, 24.71], [2.277, 3.276, 22.696], [2.322, 1.532, 24.659], [3.681, 5.044, 21.102], [7.528, 3.284, 22.699], [6.62, 3.586, 16.207], [4.81, 10.282, 22.891], [10.226, 8.391, 14.3], [9.33, 6.033, 17.603], [0.744, 6.02, 12.423], [8.228, 2.725, 18.18], [7.905, 8.696, 17.023], [0.518, 8.951, 13.052], [9.022, 0.354, 16.289], [4.374, 9.131, 17.706], [5.503, 8.604, 15.5], [6.898, 3.587, 13.72], [2.193, 4.488, 17.093], [9.769, 4.514, 17.412], [3.657, 2.694, 11.938], [3.314, 7.544, 16.056], [4.174, 8.776, 16.225], [5.983, 4.161, 14.899], [9.658, 6.996, 13.882], [9.779, 4.445, 13.813], [9.204, 10.15, 18.634], [9.691, 3.146, 18.165], [8.862, 9.195, 14.301], [0.084, 5.658, 13.815], [3.386, 9.954, 15.545], [3.842, 0.982, 15.374], [3.722, 1.606, 21.077], [8.245, 10.1, 17.45], [4.187, 1.05, 13.883], [8.623, 6.295, 16.302]]}, "run_times": ["melt and quench of 2 cells with the learned potential PET-MAD, 64 runs (172 atoms): 2,562 to 6,478 s each on 4 vCPUs (AMD EPYC, Intel Xeon).", "r²SCAN relaxation, 127 runs (172 atoms): 106 to 929 s each on 16 vCPUs (AMD EPYC, Intel Xeon).", "HSE06 single point, 4 runs (172 atoms): 365 to 768 s each on 16 vCPUs (AMD EPYC, Intel Xeon)."]}